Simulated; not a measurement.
{"formula": "Y6N5", "space_group": "C2/m", "property": "plasma frequency and Fermi velocity", "method": {"name": "r²SCAN", "program": "The DFT code and BoltzTraP2 26.3.1", "known_error": "In our tests on 28 metals, its plasma frequencies missed the measured ones by 13% in the median and were mostly too high, most of all in the magnets Fe and FeSn, at 1.7 and 2.6 times the measured."}, "notes": ["BoltzTraP2 interpolated the bands from 366 irreducible k-points. The sums over the Fermi surface are at 300 K, without spin–orbit coupling. The plasma frequency is Drude's, unscreened. All electrons are taken to have one mean free path λ, which isn't calculated. Correlations that make electrons heavier are left out."], "structure": {"cell": {"a": 6.032, "b": 10.429, "c": 6.03, "beta": 109.64}, "sites": [["Y", "4i", 0.2391, 0, 0.7615], ["Y", "8j", 0.2416, 0.1738, 0.2466], ["N", "2a", 0, 0, 0], ["N", "4g", 0, 0.3318, 0], ["N", "4h", 0, 0.1668, 0.5]], "relaxed_in": "r²SCAN", "starting_structure": "a calculated one from the Alexandria database"}, "values": {"plasma_frequency_eV": 2.95, "rms_fermi_velocity_1e5_m_per_s": 5.41, "resistivity_times_mean_free_path_1e-16_ohm_m2": 31.3, "lowest_plasma_frequency_eV": 2.79, "highest_plasma_frequency_eV": 3.22, "resistivity_times_mean_free_path_along_best_axis_1e-16_ohm_m2": 26.1, "resistivity_times_mean_free_path_along_worst_axis_1e-16_ohm_m2": 35.2}, "ground_state": {"method": "r²SCAN", "program": "dft", "energy_above_hull_meV_per_atom": 10, "magnetic_order": "none"}, "notes_on_the_results": {"notes": ["The plasma frequency is 3.22 eV at 8° from the normal to the bc plane, 2.81 along b and 2.79 at 8° from c, with a root mean square of 2.95.", "The resistivity times λ is 26.1 × 10⁻¹⁶ Ω m² at 13° from the normal to the bc plane, 34.3 along b and 35.2 at 13° from c, with a harmonic mean of 31.3."]}, "run_times": {"this_property": ["r²SCAN single point with band energies, 3 runs (11 atoms, 256 k-points): from 11 s (bands at 150 k-points) to 18 s (bands at 366 k-points) on 16 vCPUs (AMD EPYC), summing to 40 s.", "BoltzTraP2, band interpolation and Boltzmann transport, 2 runs (11 atoms, 4 bands): 3 s (150 irreducible k-points) and 4 s (366 irreducible k-points) on 4 vCPUs (Intel Xeon).", "Together these used 11 vCPU-minutes."]}}